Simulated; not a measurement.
{"formula": "RbAc2CoO5", "space_group": "P4/mbm", "property": "relaxed structure and formation energy", "method": {"name": "r²SCAN+U (U = 2.3 eV on Co)", "program": "dft", "known_error": "On oxides and halides with a U in our tests, it missed measured formation enthalpies by 0.03 eV per atom and volumes by 1% on average."}, "notes": ["A learned potential took the relaxation's first steps, and DFT finished it. No distortion of lower symmetry was looked for, except any that an order of spins or orbitals brings, so the crystal may be unstable against one.", "The values with spin–orbit coupling rest on a further run, with no atom moved and the spins started along c. All the others leave it out.", "The hull is built from a list of measured and predicted phases of these elements, in the same method. Most of those were relaxed by a learned potential and then loosely by DFT, which in a few left the potential's cell as it was.", "The energies of the metals with a U, and of O₂, F₂ and Cl₂, each have a shift that is fitted to measured formation enthalpies.", "A label such as O1 counts that element's sites, in the structure's order.", "The formation energy is relative to bcc Rb, Co's fitted energy, fcc Ac and O₂'s fitted energy.", "Our list of phases has no other structure of this formula, so none was compared.", "Actinium has no stable isotope, so this crystal is radioactive.", "In our tests on oxides, the gap in r²SCAN with a U missed measured ones by 0.5 eV on average, and was about as often too wide as too narrow.", "With spin–orbit coupling a gap in r²SCAN+U is usually too narrow, so it needn't be nearer the real one than the gap without.", "r²SCAN+U can choose the wrong magnetic order, or give one to a crystal that really has none."], "caution": "Some of these results are doubtful; see the notes after them.", "structure": {"cell": {"a": 7.162, "c": 5.808}, "sites": [["Rb", "2a", 0, 0, 0], ["Co", "2d", 0, 0.5, 0], ["Ac", "4h", 0.1818, 0.6818, 0.5], ["O", "2b", 0, 0, 0.5], ["O", "8k", 0.3755, 0.8755, 0.2317]], "relaxed_in": "r²SCAN+U (U = 2.3 eV on Co)", "before_relaxation": {"source": "a calculated one from the Alexandria database", "space_group": "P4/mbm", "cell": {"a": 7.208, "c": 5.803}, "sites": [["Rb", "2a", 0, 0, 0], ["Co", "2d", 0, 0.5, 0], ["Ac", "4h", 0.1817, 0.6817, 0.5], ["O", "2b", 0, 0, 0.5], ["O", "8k", 0.3747, 0.8747, 0.2331]]}}, "values": {"formation_energy_eV_per_atom": -2.654, "energy_above_hull_meV_per_atom": 25, "band_gap_eV": 2.27, "gap_is_direct": false, "least_direct_gap_eV": 2.35, "density_g_per_cm3": 7.56, "volume_Å3_per_atom": 16.55, "magnetic_order": "ferromagnetic", "kind_of_order_is_decided_in_this_method": false, "net_moment_μB_per_formula_unit": 2.0, "formation_energy_with_spin_orbit_eV_per_atom": -2.652, "band_gap_with_spin_orbit_eV": 2.17, "dimensions_of_bonding": 3, "is_polar": false, "nearest_neighbours_Å": {"Co–O": 1.84, "Ac–O": 2.51, "Rb–O": 2.9}, "neighbours": {"Rb": "10 O (2 at 2.90 and 8 at 3.14 Å)", "Co": "4 O at 1.84 Å [CoO₄ square, angles 86 to 94°]", "Ac": "8 O (2 at 2.51, 2 at 2.62 and 4 at 2.72 Å)", "O1": "4 Ac at 2.62 Å and 2 Rb at 2.90 Å", "O2": "1 Co at 1.84 Å, 3 Ac (1 at 2.51 and 2 at 2.72 Å) and 2 Rb at 3.14 Å"}, "shortest_distances_of_other_pairs_Å": {"Co–Ac": 3.44, "Rb–Co": 3.58, "Ac–Ac": 3.68, "Rb–Ac": 3.91}, "lowest_mixture_of_other_formulas": [{"formula": "Ac2O3", "space_group": "P-3m1", "share_of_atoms": 0.417, "formation_energy_eV_per_atom": -3.688, "structure_is_from": "the Materials Project"}, {"formula": "Rb4Co2O5", "space_group": "C2/c", "share_of_atoms": 0.306, "formation_energy_eV_per_atom": -1.423, "structure_is_by_analogy": true}, {"formula": "AcCoO3", "space_group": "C2/c", "share_of_atoms": 0.278, "formation_energy_eV_per_atom": -2.548, "structure_is_by_analogy": true}], "energy_above_that_mixture_meV_per_atom": 25}, "notes_on_the_results": {"notes": ["Another state ties with parallel spins, which are shown by convention.", "The lowest orders that were compared lie within 1 meV per magnetic atom of each other, so in this method the crystal would order only below about 10 K, if at all, unless other pairs of spins couple more strongly.", "Through its 4 O, Co shares edges with 4 Ac, and corners with 4 Ac. Through its 8 O, Ac shares faces with 5 Ac, edges with 2 Co, and corners with 2 Co and 2 Ac. That count leaves out Rb.", "The magnetic order is undecided, since the lowest states are too close to rank with confidence.", "Occupations of the d shells' natural orbitals, out of 1 for each spin, with U = 2.3 eV on Co: Co, majority 1.00 × 2, 0.99, 0.95, 0.58 and minority 0.99, 0.94, 0.40, 0.16, 0.13.", "The electrons with a U may settle in several states, and this is the lowest that a search found in this cell. The orbitals with a U have less symmetry than the starting structure, and the atoms were free to follow.", "The band gap runs from the top of the valence bands at Z in the minority spin to the bottom of the conduction bands at a point near k = (0.29, 0.29, 0.43) in the other. The least direct gap within one spin lies at Z. Here k is in the reciprocal axes of the conventional cell."]}, "run_times": {"relaxation_and_ground_state": ["The learned potential PET-OMat, first guess at the structure, which DFT may not use (18 atoms): 7 s on 4 vCPUs (AMD EPYC).", "r²SCAN+U single point, 14 runs (18 atoms): from 23 s (24 k-points, light settings) to 1.7 min (64 k-points, spin-polarised, light settings) on 4 vCPUs (Intel Xeon), summing to 14 min.", "r²SCAN+U single point, 10 runs (spin-polarised, light settings): from 18 s (36 atoms, 18 k-points) to 56 s (36 atoms, 16 k-points) on 16 vCPUs (Intel Xeon), summing to 6.5 min.", "r²SCAN+U search for the lowest filling of the orbitals, 3 runs (18 atoms, 8 k-points, spin-polarised, light settings): 38 s to 7.3 min each on 4 vCPUs (Intel Xeon), summing to 15 min.", "r²SCAN+U relaxation, 7 runs (spin-polarised): from 62 s (18 atoms, 36 k-points, 9 steps) to 7.5 min (18 atoms, 72 k-points, 12 steps) on 16 vCPUs, summing to 19 min.", "r²SCAN+U single point with band energies, 7 runs (18 atoms, spin-polarised): from 27 s (128 k-points, bands at 12 k-points) to 96 s (128 k-points, bands at 43 k-points) on 16 vCPUs, summing to 6.5 min.", "r²SCAN+U+SOC single point with band energies, 2 runs (18 atoms, 24 k-points): 2.0 min (bands at 17 k-points) and 7.2 min (with a search for the band edges over many further k-points) on 16 vCPUs.", "Together these used 13 vCPU-hours."]}}